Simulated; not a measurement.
{"formula": "Cs4PbCl6", "space_group": "R-3c", "property": "dielectric response", "method": {"name": "r²SCAN perturbation theory for the field, and r²SCAN+rVV10 finite displacements for the vibrations, at 0 K", "program": "dft", "known_error": "In our tests of r²SCAN on salts of Pb or Bi, without spin–orbit coupling, the static permittivity was typically 17% from the measured one and up to 68% (12 crystals), and no electronic permittivity under 10 was compared with a measurement."}, "notes": ["The indices and the reflectance, at normal incidence, hold well below the gap and above the vibrations, and the polarisability is by Clausius and Mossotti's relation. A single permittivity is a mean over directions, and the single index and the reflectance follow from the mean electronic permittivity. The principal indices are listed lowest first, and the birefringence is their spread.", "Tensors have x along a and y in the plane of a and b, and a Born tensor is that of the atom at its site's listed position, with a row for each direction of the field. An element's sites are numbered in the structure's order.", "The listed frequencies are harmonic, at Γ and transverse, with each degenerate set given once. Stability away from Γ wasn't calculated.", "The remaining notes are on the crystal's structure and ground state.", "Without spin–orbit coupling, the gap in r²SCAN+rVV10 of a halide of Tl or Pb is typically about 10% too narrow.", "With spin–orbit coupling a gap in r²SCAN+rVV10 is usually too narrow, so it needn't be nearer the real one than the gap without."], "structure": {"cell": {"a": 13.037, "c": 16.576}, "sites": [["Cs", "6a", 0, 0, 0.25], ["Cs", "18e", 0.3738, 0, 0.25], ["Pb", "6b", 0, 0, 0], ["Cl", "36f", 0.0278, 0.1928, 0.3986]], "relaxed_in": "r²SCAN+rVV10", "starting_structure": "a calculated one from the Materials Project"}, "values": {"static_permittivity": 7.12, "electronic_permittivity": 2.76, "ionic_permittivity": 4.36, "refractive_index": 1.66, "principal_refractive_indices": [1.656, 1.656, 1.671], "birefringence": 0.015, "reflectance_below_the_gap": 0.062, "electronic_polarisability_Å3_per_formula_unit": 35.9, "static_permittivity_tensor": [[7.02, 0, 0], [0, 7.02, 0], [0, 0, 7.33]], "electronic_permittivity_tensor": [[2.74, 0, 0], [0, 2.74, 0], [0, 0, 2.79]], "born_charges_e": [{"site": "Cs1", "mean": 1.25, "tensor": [[1.0, 0, 0], [0, 1.0, 0], [0, 0, 1.76]]}, {"site": "Cs2", "mean": 1.29, "tensor": [[1.23, 0, 0], [0, 1.43, 0.2], [0, 0.17, 1.21]]}, {"site": "Pb", "mean": 2.98, "tensor": [[2.94, 0.07, 0], [-0.07, 2.94, 0], [0, 0, 3.06]]}, {"site": "Cl", "mean": -1.35, "tensor": [[-1.1, 0.29, -0.22], [0.23, -1.55, 0.44], [-0.2, 0.44, -1.41]]}], "infrared_active_frequencies_cm-1": [40, 42, 45, 47, 58, 62, 63, 67, 89, 95, 98, 111, 118, 121, 124, 126, 152], "permittivity_that_each_adds": [0.0, 0.07, 0.0, 0.0, 0.11, 0.0, 0.27, 0.35, 0.02, 0.17, 0.5, 0.04, 0.34, 1.16, 1.13, 0.06, 0.14], "other_optical_frequencies_cm-1": [23, 43, 44, 47, 50, 54, 56, 59, 64, 77, 87, 92, 95, 97, 105, 120, 124, 130, 136, 137, 138, 164, 172, 197, 200], "highest_polar_longitudinal_frequency_cm-1": 187}, "ground_state": {"method": "r²SCAN+rVV10", "program": "dft", "energy_above_hull_meV_per_atom": 0, "magnetic_order": "none"}, "notes_on_the_results": {"notes": ["Of the 4.36 that the ions add to the mean permittivity, 1.16 comes from the vibration at 121 cm⁻¹ (kinetic energy 76% Cl, 12% Cs and 12% Pb), 1.13 from that at 124 cm⁻¹ (78% Cl and 14% Pb) and 0.50 from that at 98 cm⁻¹ (87% Cl). The lowest vibration that adds 0.1 or more is at 58 cm⁻¹ (51% Cs, 34% Pb and 15% Cl), and adds 0.11. The polar vibrations' mean frequency, weighted by what each adds and taken over inverse squares, is 99 cm⁻¹. That leaves out those under 58 cm⁻¹, which together add only 0.07.", "The lowest optical vibration's kinetic energy is 83% Cs and 17% Cl, and the highest one's 100% Cl.", "The structure's symmetry forbids piezoelectricity."]}, "run_times": {"this_property": ["r²SCAN+rVV10 finite-difference Γ-point phonons with their ground state (22 atoms, 3×3×3 k-mesh): 1.9 min on 16 vCPUs (AMD EPYC).", "r²SCAN DFPT permittivity and Born charges with their ground state (22 atoms, 3×3×3 k-mesh, further k-points of its own for the field's response): 20 s on 16 vCPUs (AMD EPYC).", "Together these used 35 vCPU-minutes."]}}